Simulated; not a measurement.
{"formula": "TlBa3I2", "space_group": "Immm", "property": "electric field gradients and quadrupole couplings", "method": {"name": "r²SCAN+rVV10", "program": "dft", "known_error": "In our tests on 74 crystals, 83 quadrupole couplings of various elements lay typically 10% from the measured ones, and within 25% four times in five, though small ones can be far off."}, "notes": ["The gradients are for atoms at rest. Vzz is the tensor's principal value of largest size. A coupling is the size of eQVzz/h, for the isotope's tabulated quadrupole moment Q (Stone, IAEA, INDC(NDS)-0833, 2021). A site's number counts its element's sites in the structure's order.", "Spin–orbit coupling is left out, which can move the gradients at and beside Tl and I. In our tests it moved some heavy elements' by next to nothing, and Bi's in Bi₂Se₃ by over half.", "We haven't compared a gradient at Tl with measurement, so the known error doesn't cover it."], "values": {"sites": {"Tl": {"Vzz_1e21_V_per_m2": 37.8, "asymmetry": 0.05}, "Ba1": {"Vzz_1e21_V_per_m2": -16.5, "asymmetry": 0.28, "isotope": "137Ba", "quadrupole_coupling_size_MHz": 94.2, "highest_NQR_line_MHz": 47.7}, "Ba2": {"Vzz_1e21_V_per_m2": 4.27, "asymmetry": 0.05, "isotope": "137Ba", "quadrupole_coupling_size_MHz": 24.4, "highest_NQR_line_MHz": 12.2}, "I": {"Vzz_1e21_V_per_m2": 2.19, "asymmetry": 0.14, "Vzz_axis": "along c", "isotope": "127I", "quadrupole_coupling_size_MHz": 36.5, "highest_NQR_line_MHz": 10.9}}}, "structure": {"cell": {"a": 4.696, "b": 7.058, "c": 15.992}, "sites": [["Tl", "2a", 0, 0, 0], ["Ba", "2d", 0.5, 0, 0.5], ["Ba", "4j", 0.5, 0, 0.155], ["I", "4i", 0, 0, 0.3262]], "relaxed_in": "r²SCAN+rVV10", "starting_structure": "a calculated one from the Alexandria database"}, "ground_state": {"method": "r²SCAN+rVV10", "program": "dft", "energy_above_hull_meV_per_atom": 7, "magnetic_order": "none"}, "notes_on_the_results": {"notes": ["By Löwdin's projections, I's p orbital along the axis of Vzz holds 1.74 electrons, and the two across it 1.76 each on average. These counts move charge from anions to cations, so they compare only between sites with like neighbours, and to about 0.03 electron. In our tests an imbalance of under 0.2 electron followed the gradient poorly.", "At Tl, Ba1 and Ba2, a coarser mesh of k-points may change the gradient by up to a quarter, or by 0.04 × 10²¹ V/m² where it is small."]}, "run_times": {"this_property": ["r²SCAN+rVV10 single point with electric field gradients, 2 runs (6 atoms): 19 s (1,568 k-points) and 19 s (768 k-points) on 16 vCPUs (Intel Xeon).", "r²SCAN+rVV10 single point (6 atoms, 432 k-points): 69 s on 4 vCPUs (Intel Xeon).", "Together these used 15 vCPU-minutes."]}}